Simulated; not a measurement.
{"formula": "Ba5Y8Mn4O21", "space_group": "I4/m", "property": "magnetic ground state among collinear orders", "method": {"name": "r²SCAN+U (U = 1.7 eV on Mn)", "program": "dft", "known_error": "On oxides and halides with a U in our tests, it told rightly whether a magnet has a net moment or is an antiferromagnet in 158 of 184, missed measured ordered moments by 0.3 μB on average, and gave an order to 10 of 11 that really have none. Its competing phases and elements may have used one too. Put on one zero, their energies agreed within 0.13 meV per atom in nine of ten, but about one magnetic run in fifty ended in another state."}, "notes": ["The moments are spins alone, and a site's is that within a sphere whose radius is about 0.4 of its atom's shortest bond.", "A label such as O2 counts that element's sites, in the structure's order.", "In our tests on oxides of divalent Mn or Ni, the gap in r²SCAN with a U was mostly too narrow, by up to 1.8 eV."], "caution": "Some of these results are doubtful; see the notes after them.", "structure": {"cell": {"a": 13.876, "c": 5.751}, "sites": [["Ba", "2a", 0, 0, 0], ["Ba", "8h", 0.139, 0.4657, 0], ["Y", "8h", 0.1696, 0.7519, 0], ["Y", "8h", 0.3582, 0.5889, 0], ["Mn", "8h", 0.0402, 0.2492, 0], ["O", "2b", 0, 0, 0.5], ["O", "8h", 0.038, 0.6269, 0], ["O", "16i", 0.0485, 0.8222, 0.2511], ["O", "16i", 0.1489, 0.2574, 0.2507]], "relaxed_in": "r²SCAN+U (U = 1.7 eV on Mn)", "starting_structure": "a calculated one from the Materials Project"}, "values": {"magnetic_order": "antiferromagnetic", "kind_of_order_is_decided_in_this_method": true, "net_moment_μB_per_formula_unit": 0.0, "site_moments_μB": {"Mn": [3.97, -3.97], "O2": [0.06, -0.06], "O3": [0.04, -0.04], "O4": [0.04, -0.04]}, "list_of_orders": [{"order": "the ground state's order (spins opposed in all of the Mn–Mn pairs at 4.95 Å, 2/3 at 5.75 Å and half at 6.49 Å)", "energy_meV_per_magnetic_atom": -4.6}, {"order": "spins opposed in all of the Mn–Mn pairs at 4.95 Å, 2/3 at 5.75 Å and none at 6.49 Å", "energy_meV_per_magnetic_atom": -3.9}, {"order": "spins opposed in all of the Mn–Mn pairs at 4.95 Å, none at 5.75 Å and all at 6.49 Å", "energy_meV_per_magnetic_atom": -3.8}, {"order": "spins opposed in half of the Mn–Mn pairs at 4.95 Å, 1/3 at 5.75 Å and all at 6.49 Å", "energy_meV_per_magnetic_atom": -3.2}, {"order": "parallel spins", "energy_meV_per_magnetic_atom": 0}]}, "ground_state": {"method": "r²SCAN+U", "program": "dft", "energy_above_hull_meV_per_atom": 0}, "notes_on_the_results": {"notes": ["By their coarse meshes of k-points, the list's energies can be several meV off.", "Spins are opposed in all of the Mn–Mn pairs at 4.95 Å and in 2/3 at 5.75 Å. The spins form alternating (101) layers, 1.3 to 2.7 Å apart.", "This is the lowest state found from ten collinear starts. The list's distances and energies, per Mn, are from rougher runs with fewer k-points, on the structure relaxed from parallel spins. With the full k-points, and relaxed only where that promised a gain, this state lies 4.6 meV per Mn below parallel spins. Relaxing this order promised next to no gain, so its structure is the one to which the parallel start relaxed. In rougher runs, whose k-points may differ, another magnetic order has nearly the lowest one's energy, and a gap in r²SCAN+U that is about 0.3 eV narrower. The list leaves out further states, from −2.6 up."]}}